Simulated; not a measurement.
{"formula": "IrSiSe", "space_group": "P2_1/c", "property": "band gap", "method": {"name": "HSE06, without phonons or spin–orbit coupling, but for the values that name the coupling", "program": "dft", "known_error": "In our tests on nine compounds of Pd, Pt or Ir without moments, none an oxide, fluoride or chloride, HSE06 missed the measured gap by 0.3 eV on average, either way."}, "notes": ["In our tests on eight semiconductors of Ru or Ir, HSE06's gaps were 0.3 eV wider than measured on average, and r²SCAN's were the nearer in six.", "HSE06's band edges were sought on its k-mesh, at points where the ground state's bands lie at or near their edges, and where its own levels pointed to a narrower gap. So a place that symmetry doesn't fix is usually taken from those bands, and is only rough.", "The change that spin–orbit coupling makes to the gap is from HSE06 made self-consistent with it.", "Coordinates of k are in the reciprocal axes of the conventional cell."], "values": {"band_gap_eV": 1.61, "gap_type": "indirect", "valence_top_at": "zone-boundary point k = (0, 0.5, 0.5)", "conduction_bottom_at": "near k = (0.14, 0.39, −0.4)", "least_direct_gap_eV": 1.75, "least_direct_gap_at": "near k = (0.12, 0.43, −0.49)", "band_gap_with_spin_orbit_eV": 1.59, "least_direct_gap_with_spin_orbit_eV": 1.73}, "structure": {"cell": {"a": 6.073, "b": 6.058, "c": 6.115, "beta": 112.23}, "sites": [["Ir", "4e", 0.2195, 0.0107, 0.2064], ["Si", "4e", 0.1518, 0.1384, 0.8237], ["Se", "4e", 0.3402, 0.6157, 0.1388]], "relaxed_in": "r²SCAN", "starting_structure": "a guess, made by putting other elements into another crystal's structure, and relaxing or resizing it with learned potentials"}, "ground_state": {"method": "r²SCAN", "program": "dft", "energy_above_hull_meV_per_atom": 0, "band_gap_eV": 1.18, "band_gap_with_spin_orbit_eV": 1.16, "magnetic_order": "none"}, "notes_on_the_results": {"notes": ["At their nearest, the two edges' k-points lie 0.25 Å⁻¹ apart."]}, "run_times": {"this_property": ["HSE06 single point with band energies, 2 runs (12 atoms): 21 s (3×3×3 k-mesh, bands at 3 k-points) and 45 s (80 k-points, bands at 9 k-points) on 16 vCPUs (AMD EPYC).", "HSE06+SOC single point with band energies (12 atoms, 3×3×3 k-mesh, bands at 3 k-points): 2.4 min on 16 vCPUs (AMD EPYC).", "Together these used 56 vCPU-minutes."]}}